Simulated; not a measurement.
{"material": "IrO₂ on c-BN(110)", "family": "contacts to nitride semiconductors", "design": {"semiconductor": "c-BN", "face": "(110)", "contact": "IrO2"}, "name": "IrO₂ on c-BN(110)", "semiconductor": "c-BN", "semiconductor_face": "(110)", "contact": "IrO2", "contact_structure": "rutile type", "contact_space_group": "P4_2/mnm", "spin": "none, so any magnetic order is left out", "terminating_element": null, "segregated_element": null, "method": "Periodic cells of alternating semiconductor and contact, each with two interfaces and its own orientation of the contact, which takes the strain. The learned potential PET-MAD chose each cell's endings and arrangement. Our DFT code then relaxed all but the semiconductor's middle in r²SCAN (PAW, 480 eV). A barrier joins r²SCAN's Fermi level to the bulk's HSE06 band edges through the electrostatic potential in that middle, with spin–orbit coupling in the valence edge. It and the interface energy are means of the cell's two interfaces. The interface energy is against the bulk semiconductor and the strained contact, whose strain energy is the learned potential's, at the chemical potentials given, which are in the middle of any range that is left free, and against the pure element for any added atoms. That with no reservoir has each cell at the potentials that favour it least, of those that the two crystals allow. A relaxation has settled once its forces are under 0.12 eV/Å and the next step promises under 0.03 eV, or once they are under 0.35 eV/Å and two steps have gained under 0.03 eV.", "check_against_measurements": {"summary": "This method failed its comparison with measurements on such contacts. Against published electron barriers of 13 contacts on GaN and AlN, it was 1.16 eV off (root mean square), though studies of n-type and p-type layers differ by more than that among themselves. Within one study, the difference between two contacts was 1.00 eV off, which is worse than the 0.42 eV of predicting none. AlGaN₂, BN, most compounds and interface energies are unchecked. That comparison came before the search was made to favour stoichiometric faces, and a rerun of most of its cases was still worse than predicting none. The calculated gaps of GaN and AlN are 3.15 and 5.61 eV, against a measured 3.43 (Liu et al., MRS Proceedings) and 6.02 (Physical Review B 82, 075208, 2010). So these values are this method's, and aren't known to be a real contact's.", "properties": {}}, "notes": ["every interface is clean and at 0 K; the search lets the outer 3 to 4 Å of each crystal mix, which for a reactive metal can take up most or all of the contact, as that may be only 11 Å thick", "the search is short and can miss the lowest arrangement, and the barriers have no image lowering or band bending", "the k-mesh is shifted to leave out the zone's centre, so states at a band's very edge aren't sampled; a negative barrier means that the Fermi level lies in the band, and its size is rough", "VASP supplied the band edges' small steps from the k-mesh to the true extrema, and the spin–orbit shift", "in choosing the cells, any more or less N than a stoichiometric face has was priced at whichever end of the semiconductor's range of chemical potentials favours it least"], "caution": "Some of these results are doubtful; see the notes after them.", "electron_barrier_eV": 4.5, "hole_barrier_eV": 1.28, "hse06_band_gap_eV": 5.78, "interface_energy_J_per_m2": -0.66, "interface_energy_with_no_reservoir_J_per_m2": 1.9, "values_are": "means over the cells", "cells_without_a_result": 0, "barrier_standard_error_eV": 0.27, "barrier_standard_error_is": "from the 0.27 eV by which such a contact's cells usually scatter", "chemical_potentials_against_the_elements_eV": {"B": -1.32, "N": -1.32, "Ir": -1.42, "O": -0.71}, "cells": [{"contact_face": "(100)", "contact_strains_percent": [-1.0, -1.4], "area_angstrom2": 27.7, "formula": "B44Ir12N40O29", "electron_barrier_eV": 4.5, "hole_barrier_eV": 1.28, "interface_energy_J_per_m2": -0.66, "k_mesh": [6, 4, 1], "largest_force_eV_per_angstrom": 0.157, "relaxation_settled": true, "thickest_mixed_layer_angstrom": 1.3, "contact_atoms": 41, "contact_atoms_over_3.6_angstrom_from_the_semiconductors": 23, "structure_from_the_learned_potential": {"lattice_angstrom": [[2.555, 3.613, 0.0], [-5.11, 3.613, 0.0], [-2.752, 0.568, 34.037]], "species": ["O", "O", "O", "O", "Ir", "Ir", "O", "O", "O", "B", "B", "O", "B", "N", "N", "B", "B", "N", "B", "N", "B", "N", "B", "N", "B", "B", "N", "N", "B", "N", "B", "B", "B", "N", "N", "N", "N", "N", "N", "B", "B", "B", "N", "N", "N", "B", "B", "B", "N", "N", "N", "B", "B", "B", "N", "N", "N", "B", "B", "B", "N", "N", "N", "B", "B", "B", "N", "N", "N", "B", "B", "B", "N", "N", "B", "N", "B", "B", "B", "N", "N", "N", "B", "B", "N", "B", "N", "B", "N", "B", "B", "O", "O", "B", "N", "B", "O", "O", "O", "Ir", "Ir", "O", "O", "O", "O", "Ir", "Ir", "O", "O", "O", "O", "Ir", "Ir", "O", "O", "O", "O", "Ir", "Ir", "O", "O", "O", "O", "Ir", "Ir"], "cartesian_positions_angstrom": [[-2.887, 2.157, -12.698], [2.225, 3.789, -12.706], [-0.234, 3.022, -12.257], [-3.028, 4.726, -11.923], [-1.156, 4.654, -11.393], [1.376, 2.889, -11.167], [0.849, 4.74, -10.724], [-2.405, 6.444, -9.546], [-0.144, 2.696, -9.555], [-1.341, 1.836, -9.542], [-1.272, 5.587, -9.522], [-2.551, 2.767, -9.422], [-0.006, 3.591, -8.33], [-1.27, 4.55, -8.314], [-1.287, 0.885, -8.314], [0.053, 0.072, -8.3], [-2.59, 3.714, -8.246], [-3.825, 4.484, -8.2], [1.286, 1.798, -7.055], [-0.014, 2.706, -7.032], [-1.28, 1.796, -7.012], [-2.556, 6.32, -7.018], [-1.272, 5.446, -7.01], [-2.536, 2.707, -6.984], [0.0, 3.617, -5.751], [0.009, -0.0, -5.748], [-1.274, 0.899, -5.743], [-1.276, 4.523, -5.75], [-2.554, 3.622, -5.728], [-3.832, 4.521, -5.719], [1.28, 1.807, -4.467], [-1.275, 1.806, -4.468], [-1.274, 5.423, -4.469], [-0.002, 2.712, -4.47], [-2.551, 2.711, -4.457], [-2.553, 6.324, -4.464], [-1.278, 4.517, -3.194], [-3.832, 4.517, -3.194], [-1.278, 0.903, -3.194], [-2.555, 3.613, -3.194], [-5.11, 3.613, -3.194], [0.0, 3.613, -3.194], [-2.555, 2.71, -1.916], [-2.555, 6.323, -1.916], [0.0, 2.71, -1.916], [-1.278, 5.42, -1.916], [1.278, 1.807, -1.916], [-1.278, 1.807, -1.916], [-1.278, 4.517, -0.639], [-3.832, 4.517, -0.639], [-1.278, 0.903, -0.639], [-2.555, 3.613, -0.639], [0.0, 0.0, -0.639], [0.0, 3.613, -0.639], [-2.555, 2.71, 0.639], [-2.555, 6.323, 0.639], [0.0, 2.71, 0.639], [-1.278, 5.42, 0.639], [-3.832, 5.42, 0.639], [-1.278, 1.807, 0.639], [-1.278, 4.517, 1.916], [-3.832, 4.517, 1.916], [-1.278, 0.903, 1.916], [-2.555, 3.613, 1.916], [-5.11, 3.613, 1.916], [0.0, 3.613, 1.916], [-2.555, 2.71, 3.194], [-2.555, 6.323, 3.194], [0.0, 2.71, 3.194], [-1.278, 5.42, 3.194], [1.278, 1.807, 3.194], [-1.278, 1.807, 3.194], [-1.275, 0.913, 4.443], [-3.826, 4.522, 4.465], [0.0, 0.01, 4.46], [-1.269, 4.521, 4.477], [0.011, 3.618, 4.474], [-2.545, 3.613, 4.482], [1.271, 1.836, 5.707], [-2.54, 6.323, 5.728], [-0.003, 2.715, 5.738], [-2.555, 2.727, 5.769], [-1.262, 5.425, 5.762], [-1.27, 1.806, 5.787], [-1.268, 0.865, 6.926], [-0.043, 0.09, 6.995], [-3.848, 4.548, 7.038], [0.056, 3.675, 7.06], [-1.266, 4.522, 7.071], [-2.55, 3.614, 7.08], [1.264, 2.051, 8.014], [-2.585, 6.289, 8.182], [0.175, 2.781, 8.26], [-1.26, 5.448, 8.337], [-2.7, 2.835, 8.357], [-1.98, 3.285, 9.484], [-1.499, 4.656, 9.569], [-4.636, 3.973, 10.464], [-1.882, 2.525, 10.64], [-1.254, 6.019, 11.333], [1.381, 4.274, 11.39], [-3.133, 6.124, 12.056], [-0.463, 4.407, 12.196], [-3.134, 3.49, 12.802], [-0.532, 1.703, 12.839], [-1.291, 3.36, 13.615], [-3.846, 5.152, 13.627], [0.507, 3.191, 14.466], [-2.052, 4.987, 14.46], [-2.063, 2.269, 15.051], [-4.605, 4.082, 15.076], [1.264, 4.264, 15.917], [-1.288, 6.063, 15.91], [-0.526, 4.441, 16.767], [-3.08, 6.242, 16.753], [-0.524, 1.739, 17.344], [-3.085, 3.538, 17.341], [-1.298, 3.358, 18.197], [-3.846, 5.168, 18.193], [0.499, 3.178, 19.053], [-2.077, 4.97, 19.058], [-2.08, 2.244, 19.601], [-4.603, 4.096, 19.643], [1.25, 4.277, 20.502], [-1.288, 6.046, 20.475]]}, "structure_relaxed_in_r2scan": {"lattice_angstrom": [[2.555, 3.613, 0.0], [-5.11, 3.613, 0.0], [-2.767, 0.506, 34.032]], "species": ["O", "O", "O", "O", "Ir", "Ir", "O", "O", "O", "B", "B", "O", "B", "N", "N", "B", "B", "N", "B", "N", "B", "N", "B", "N", "B", "B", "N", "N", "B", "N", "B", "B", "B", "N", "N", "N", "N", "N", "N", "B", "B", "B", "N", "N", "N", "B", "B", "B", "N", "N", "N", "B", "B", "B", "N", "N", "N", "B", "B", "B", "N", "N", "N", "B", "B", "B", "N", "N", "N", "B", "B", "B", "N", "N", "B", "N", "B", "B", "B", "N", "N", "N", "B", "B", "N", "B", "N", "B", "N", "B", "B", "O", "O", "B", "N", "B", "O", "O", "O", "Ir", "Ir", "O", "O", "O", "O", "Ir", "Ir", "O", "O", "O", "O", "Ir", "Ir", "O", "O", "O", "O", "Ir", "Ir", "O", "O", "O", "O", "Ir", "Ir"], "cartesian_positions_angstrom": [[-2.87, 2.175, -12.776], [2.243, 3.856, -12.756], [-0.19, 3.143, -12.321], [-3.037, 4.699, -11.938], [-1.159, 4.707, -11.464], [1.407, 2.928, -11.201], [0.88, 4.779, -10.786], [-2.39, 6.419, -9.563], [-0.136, 2.7, -9.574], [-1.332, 1.839, -9.564], [-1.267, 5.55, -9.489], [-2.561, 2.744, -9.435], [-0.009, 3.588, -8.337], [-1.282, 4.532, -8.326], [-1.285, 0.876, -8.344], [0.045, 0.058, -8.301], [-2.591, 3.686, -8.247], [-3.827, 4.475, -8.207], [1.28, 1.799, -7.052], [-0.011, 2.704, -7.048], [-1.28, 1.797, -7.026], [-2.556, 6.32, -7.03], [-1.277, 5.438, -7.01], [-2.542, 2.706, -7.0], [-0.001, 3.606, -5.757], [0.002, -0.002, -5.75], [-1.279, 0.894, -5.756], [-1.274, 4.514, -5.75], [-2.557, 3.615, -5.733], [-3.834, 4.514, -5.727], [1.275, 1.803, -4.472], [-1.274, 1.801, -4.475], [-1.278, 5.422, -4.47], [-0.002, 2.708, -4.472], [-2.55, 2.706, -4.463], [-2.558, 6.321, -4.468], [-1.278, 4.517, -3.194], [-3.832, 4.517, -3.194], [-1.278, 0.903, -3.194], [-2.555, 3.613, -3.194], [-5.11, 3.613, -3.194], [0.0, 3.613, -3.194], [-2.555, 2.71, -1.916], [-2.555, 6.323, -1.916], [0.0, 2.71, -1.916], [-1.278, 5.42, -1.916], [1.278, 1.807, -1.916], [-1.278, 1.807, -1.916], [-1.278, 4.517, -0.639], [-3.832, 4.517, -0.639], [-1.278, 0.903, -0.639], [-2.555, 3.613, -0.639], [0.0, 0.0, -0.639], [0.0, 3.613, -0.639], [-2.555, 2.71, 0.639], [-2.555, 6.323, 0.639], [0.0, 2.71, 0.639], [-1.278, 5.42, 0.639], [-3.832, 5.42, 0.639], [-1.278, 1.807, 0.639], [-1.278, 4.517, 1.916], [-3.832, 4.517, 1.916], [-1.278, 0.903, 1.916], [-2.555, 3.613, 1.916], [-5.11, 3.613, 1.916], [0.0, 3.613, 1.916], [-2.555, 2.71, 3.194], [-2.555, 6.323, 3.194], [0.0, 2.71, 3.194], [-1.278, 5.42, 3.194], [1.278, 1.807, 3.194], [-1.278, 1.807, 3.194], [-1.28, 0.902, 4.451], [-3.836, 4.517, 4.47], [-0.004, 0.0, 4.464], [-1.278, 4.516, 4.48], [-0.004, 3.614, 4.475], [-2.555, 3.611, 4.486], [1.266, 1.829, 5.712], [-2.549, 6.318, 5.736], [-0.005, 2.709, 5.743], [-2.564, 2.712, 5.775], [-1.274, 5.417, 5.764], [-1.281, 1.804, 5.78], [-1.277, 0.854, 6.929], [-0.037, 0.065, 6.99], [-3.858, 4.527, 7.041], [0.034, 3.653, 7.053], [-1.272, 4.508, 7.076], [-2.558, 3.604, 7.081], [1.253, 2.024, 8.021], [-2.599, 6.272, 8.193], [0.169, 2.768, 8.267], [-1.272, 5.422, 8.33], [-2.692, 2.79, 8.354], [-1.97, 3.248, 9.478], [-1.512, 4.627, 9.567], [-4.564, 3.975, 10.475], [-1.85, 2.47, 10.624], [-1.222, 5.985, 11.296], [1.422, 4.223, 11.346], [-3.104, 6.078, 12.016], [-0.41, 4.386, 12.135], [-3.096, 3.457, 12.781], [-0.503, 1.667, 12.808], [-1.244, 3.346, 13.562], [-3.805, 5.124, 13.585], [0.546, 3.158, 14.427], [-2.014, 4.968, 14.422], [-2.029, 2.264, 15.016], [-4.582, 4.072, 15.036], [1.295, 4.248, 15.87], [-1.263, 6.055, 15.864], [-0.491, 4.44, 16.726], [-3.05, 6.237, 16.721], [-0.493, 1.731, 17.296], [-3.054, 3.534, 17.292], [-1.272, 3.348, 18.148], [-3.822, 5.153, 18.152], [0.521, 3.169, 18.984], [-2.047, 4.958, 19.014], [-2.057, 2.258, 19.563], [-4.596, 4.092, 19.594], [1.249, 4.268, 20.439], [-1.276, 6.058, 20.448]]}}], "notes_on_the_results": {"notes": ["in cell 1 one or more of the contact's atoms have at least four N neighbours, as in their nitride, which the mixed layer's thickness can miss; the barrier is that of this reacted interface", "a negative interface energy may mean that the two crystals gain by reacting, or may come from where a free chemical potential was put in its range. The barrier is that of the arrangements found, and another search could give a different one", "the search could add or remove atoms at the chemical potentials given, as if from a reservoir, and the interface energy includes what that gained; had the two crystals been their only source, with pure elements left over, the same cells would give 1.90 J/m², or less if those elements reacted in turn"]}, "run_times": ["structure search with the learned potential PET-MAD (125 atoms): 796 s on 16 vCPUs (AMD EPYC).", "r²SCAN relaxation in our DFT code (125 atoms): 263 s on 16 vCPUs (AMD EPYC).", "r²SCAN single point in our DFT code (125 atoms): 337 s on 16 vCPUs (Intel Xeon)."]}